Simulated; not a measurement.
{"material": "HfO2 with Al on 12.5% of the cation sites and compensating vacancies on 3.12% of the O sites, as a (001) film at 0% biaxial strain", "series": ["HfO2 with 2n Al on cation sites and n anion vacancies, in a cell of 32 formula units, as a (001) film at 0% strain: the number n changes", "Fluorite oxides with 4 Al on cation sites and 2 anion vacancies, in a cell of 32 formula units, as a (001) film at 0% strain: the host changes", "HfO2 with 4 X on cation sites and 2 anion vacancies, in a cell of 32 formula units, as a (001) film at 0% strain: the element X changes", "HfO2 with 4 Al on cation sites and 2 anion vacancies, in a cell of 32 formula units, as a (001) film: the strain changes"], "method": "Plane-wave PAW DFT in our DFT code, with static nuclei, in a neutral periodic cell of 32 formula units, Hf28Al4O62. Structures were searched with the learned potential PET-MAD, which also proposed the steps, and relaxed on r²SCAN+rVV10's forces at the k-point (¼, ¼, ¼). Values in r²SCAN, PBEsol and LDA are each relaxed again in that functional, on its own lattice, and HSE06's are single points on the r²SCAN+rVV10 structures. Energies, gaps and charges are taken on four k-points that include Γ, after a search for lower electronic states, which also tries spin in the main method, and in the others if the gap is narrow. A gap is between the last filled and the first empty level there, a defect's included. The smooth cutoff is centred at 570 eV, or 510 eV in HSE06. The film is a bulk cell with no surfaces, whose plane is held at this strain from the same composition's stress-free polar phase (positive is tensile). It can stretch and shear out of that plane. The polar phase's long axis is a, its polar and spacer layers alternate along b, and its polar axis is c. Space groups are those of the pure oxides. The starting state was tested for a plateau by relaxing its atoms further, towards 0.001 eV/Å, and then its cell if they moved, and any fall of over 0.5 meV per formula unit was kept. The reversed states and any minimum on a route weren't tested so. The cations are in one fixed quasi-random arrangement. Coordinations are Hoppe's effective ones, with their weighted bond lengths. The dopants' and vacancies' sites aren't searched again in the reversed state, so it can differ in energy. Uniform reversal is a climbing elastic band on which the rows of anions along c are held in step, as is the ions' net shift along a and b. The atoms are otherwise free. A barrier is its top over the starting state. That top wasn't tested for a second unstable direction, so a lower way may lie beside it. The polarisation is half the charge that a reversal moves along c, by Berry phases. Those phases, and the images' and the reversed state's energies, are at (¼, ¼, ¼). The steepest slope is the field along c at which the band's own path would run downhill throughout. Nothing is relaxed in a field, so it only estimates the intrinsic coercive field. Real films switch by nuclei and moving walls, at lower fields. The free path holds no atoms, and its barrier depends on the cell's size. It was searched with PET-MAD, on which its way between the saddles rests. The other methods have only the saddle that is highest in the main one.", "known_errors": ["The checks against measurements give mean differences, for r²SCAN+rVV10 unless another method is named. Our marks were set beforehand. A value's is in brackets, and changes between compositions or stresses have to be within 50% of their size, with 80% going the right way.", "The polarisation by the tetragonal route, against spontaneous ones inferred from Y-doped HfO2 films: 12% off on 3 values (mark 20%). This met our marks.", "That polarisation, against √3 times the remanent one of (111) HfO2 films with Ce, Y or Zr: 2.1 times as large on 5 values (mark 20%); the changes are 46% off; 2 of 2 go the right way. This missed our marks. A remanent value counts only the part of a film that is polar and switches.", "The steepest slope of a uniform reversal's energy against its polarisation, on the route where it's least, against the coercive fields along c of (111) HfO2 films with Ce, Y or Zr: 7.7 times as large on 5 values (mark 50%). This missed our marks. Films switch by nuclei and moving walls.", "Barriers have no measured values. Other dopants weren't checked, nor the effects of vacancies or strain.", "VASP's r²SCAN+rVV10 differs by 4% on 22 barriers (of 74 meV per formula unit on average).", "In undoped crystals, on 24 barriers (of 106 meV per formula unit on average), the differences from the RPA are 5% for r²SCAN+rVV10, 7% for r²SCAN, 5% for PBEsol, 9% for LDA and 12% for HSE06.", "The free path is searched twice, the second time harder, and the lower sound one is kept. ", "Our DFT code warns that the Berry phases' mesh is coarse, but 2×2×4 k-points changed 15 polarisations by 0.3% at most.", "Another quasi-random arrangement of the dopants changed 48 uniform barriers by 11% on average, and 37 meV per formula unit at most."], "doubts": ["Some of these results are doubtful; see the notes after them."], "starting_state": {"r²SCAN+rVV10": {"a_b_c_A": [5.248, 4.973, 5.027], "angles_deg": [90.6, 90.1, 90.0], "volume_per_cation_site_A3": 32.79, "by_element": {"Al": {"coordination": 5.0, "bond_A": 1.887, "bader_charge_e": 2.59}, "Hf": {"coordination": 6.3, "bond_A": 2.113, "bader_charge_e": 2.72}, "O": {"coordination": 3.1, "bond_A": 2.078, "bader_charge_e": -1.4}}, "mean_anion_shifts_from_fluorite_A": {"tetragonal_along_a": 0.377, "polar_along_c": 0.2, "antipolar_along_c": 0.279}, "mean_stress_in_the_plane_GPa": 0.1}, "gap_eV": {"r²SCAN+rVV10": 4.34, "HSE06": 5.5}}, "uniform_reversal": {"by the tetragonal structure": {"motion": "The threefold oxygens go back through their fluorite sites, and the same layers end polar.", "barrier_meV_per_formula_unit": null, "polarisation_uC_per_cm2": {"r²SCAN+rVV10": 33.4, "r²SCAN": 30.6, "PBEsol": 34.5}, "reversed_state's_energy_meV_per_formula_unit": {"r²SCAN+rVV10": 11.8, "r²SCAN": 10.0, "PBEsol": 9.6}, "no_field": "The r²SCAN+rVV10 band left this route.", "r²SCAN+rVV10": {"tetragonal_minimum": "a distorted one, in which only 48% of the Hf and Zr that could have eight bonds keep them", "note": "A structure on the way lies below both polar states, so they're only metastable against it.", "anions'_mean_travel_against_the_cations_A": 0.361, "effective_charge_of_an_anion_over_that_travel_e": -1.95, "images": {"charge_switched_uC_per_cm2": [0.0, 7.2, 25.9, 39.2, 48.8, 53.5, 50.3, 45.5, 39.5, 33.8, 35.9, 39.9, 47.1, 56.8, 61.7, 66.7], "energy_meV_per_formula_unit": [0.0, 8.6, 22.2, 26.9, 20.7, 7.0, 8.5, 10.7, 9.9, -8.9, -20.3, -11.8, -1.2, 7.8, 18.8, 15.7, 11.8], "largest_force_left_eV_per_A": 0.08}}, "top": {"r²SCAN+rVV10": {"a_b_c_A": [5.248, 4.973, 5.049], "angles_deg": [90.7, 91.3, 90.0], "volume_per_cation_site_A3": 32.93, "by_element": {"Al": {"coordination": 4.8, "bond_A": 1.874, "bader_charge_e": 2.59}, "Hf": {"coordination": 6.0, "bond_A": 2.102, "bader_charge_e": 2.73}, "O": {"coordination": 3.0, "bond_A": 2.066, "bader_charge_e": -1.4}}, "mean_anion_shifts_from_fluorite_A": {"tetragonal_along_a": 0.354, "polar_along_c": 0.055, "antipolar_along_c": 0.188}, "mean_stress_in_the_plane_GPa": -0.6}, "gap_eV": {"r²SCAN+rVV10": 4.45, "HSE06": 5.59}}}, "with the layers changing roles": {"motion": "The spacer layers turn polar as the polar ones turn into spacers. Halfway is the Pbcn structure, or the tetragonal one where the antipolar shift vanishes.", "barrier_meV_per_formula_unit": {"r²SCAN+rVV10": 16.4, "HSE06": 12.8}, "polarisation_uC_per_cm2": {"r²SCAN+rVV10": 30.5, "r²SCAN": 27.9, "PBEsol": 31.6, "LDA": 33.7}, "steepest_slope_as_a_field_there_and_back_MV_per_cm": {"r²SCAN+rVV10": [6.0, 6.4], "r²SCAN": [5.0, 6.5], "PBEsol": [5.7, 6.2], "LDA": [5.9, 6.1]}, "reversed_state's_energy_meV_per_formula_unit": {"r²SCAN+rVV10": -20.9, "r²SCAN": -19.4, "PBEsol": -21.3, "LDA": -24.9}, "antipolar_shift_near_halfway_A": {"r²SCAN+rVV10": 0.16, "r²SCAN": 0.18, "PBEsol": 0.15, "LDA": 0.13}, "r²SCAN+rVV10": {"anions'_mean_travel_against_the_cations_A": 0.33, "effective_charge_of_an_anion_over_that_travel_e": -1.95, "images": {"charge_switched_uC_per_cm2": [0.0, 4.8, 10.0, 15.7, 22.1, 25.3, 28.4, 31.5, 35.8, 41.9, 49.2, 55.9, 61.0], "energy_meV_per_formula_unit": [0.0, 2.9, 9.1, 14.4, 16.4, 15.8, 14.1, 11.7, 7.4, 0.4, -8.3, -17.0, -20.9], "largest_force_left_eV_per_A": 0.04}}, "top": {"r²SCAN+rVV10": {"a_b_c_A": [5.248, 4.973, 5.04], "angles_deg": [90.6, 90.0, 90.0], "volume_per_cation_site_A3": 32.88, "by_element": {"Al": {"coordination": 4.8, "bond_A": 1.873, "bader_charge_e": 2.59}, "Hf": {"coordination": 6.1, "bond_A": 2.107, "bader_charge_e": 2.73}, "O": {"coordination": 3.0, "bond_A": 2.07, "bader_charge_e": -1.4}}, "mean_anion_shifts_from_fluorite_A": {"tetragonal_along_a": 0.348, "polar_along_c": 0.075, "antipolar_along_c": 0.184}, "mean_stress_in_the_plane_GPa": 0.0}, "gap_eV": {"r²SCAN+rVV10": 4.43, "HSE06": 5.57}}}, "across the cation planes": {"motion": "The threefold oxygens go on through a plane of cations, by the Pbcm structure. That moves charge the opposite way to the other two routes.", "barrier_meV_per_formula_unit": {"r²SCAN+rVV10": 182.5, "HSE06": 216.3}, "polarisation_uC_per_cm2": {"r²SCAN+rVV10": 87.0}, "steepest_slope_as_a_field_there_and_back_MV_per_cm": {"r²SCAN+rVV10": [19.4, 18.4]}, "reversed_state's_energy_meV_per_formula_unit": {"r²SCAN+rVV10": 17.5}, "r²SCAN+rVV10": {"anions'_mean_travel_against_the_cations_A": 0.906, "effective_charge_of_an_anion_over_that_travel_e": -2.03, "images": {"charge_switched_uC_per_cm2": [0.0, 7.3, 17.2, 29.2, 44.9, 64.1, 86.5, 99.9, 115.0, 130.6, 145.7, 158.0, 166.9, 174.0], "energy_meV_per_formula_unit": [0.0, 8.8, 44.1, 84.0, 123.9, 165.4, 182.3, 178.5, 166.5, 138.7, 88.2, 44.9, 23.2, 17.5], "largest_force_left_eV_per_A": 0.05}}, "top": {"r²SCAN+rVV10": {"a_b_c_A": [5.248, 4.973, 4.864], "angles_deg": [91.9, 90.2, 90.0], "volume_per_cation_site_A3": 31.72, "by_element": {"Al": {"coordination": 5.1, "bond_A": 1.916, "bader_charge_e": 2.59}, "Hf": {"coordination": 6.3, "bond_A": 2.122, "bader_charge_e": 2.71}, "O": {"coordination": 3.1, "bond_A": 2.081, "bader_charge_e": -1.39}}, "mean_anion_shifts_from_fluorite_A": {"tetragonal_along_a": 0.38, "polar_along_c": 0.627, "antipolar_along_c": 0.643}, "mean_stress_in_the_plane_GPa": 1.9}, "gap_eV": {"r²SCAN+rVV10": 3.87, "HSE06": 5.0}}}}, "easiest_uniform_route": {"r²SCAN+rVV10": "with the layers changing roles", "HSE06": "with the layers changing roles"}, "lowest_free_path_found": {"search": "PET-MAD relaxed 14 paths, towards 3 reversed states. The one that was kept, by its r²SCAN+rVV10 top, began as the route with the layers changing roles, taken as a moving front. It has 2 high summits in PET-MAD, of which r²SCAN+rVV10 refined 1.", "barrier_meV_per_formula_unit": {"r²SCAN+rVV10": 7.6, "LDA": 6.3, "HSE06": 1.4}, "r²SCAN+rVV10": {"barrier_eV_per_cell": 0.24, "barrier_over_the_lowest_uniform_one": 0.46, "rows_of_oxygen_at_the_top": {"under a fifth of the way": 6, "on their way": 8, "over four fifths of the way": 2}}, "top": {"r²SCAN+rVV10": {"a_b_c_A": [5.248, 4.973, 5.057], "angles_deg": [90.3, 91.8, 90.0], "volume_per_cation_site_A3": 32.98, "by_element": {"Al": {"coordination": 4.4, "bond_A": 1.831, "bader_charge_e": 2.58}, "Hf": {"coordination": 6.2, "bond_A": 2.108, "bader_charge_e": 2.73}, "O": {"coordination": 2.9, "bond_A": 2.063, "bader_charge_e": -1.4}}, "mean_anion_shifts_from_fluorite_A": {"tetragonal_along_a": 0.356, "polar_along_c": 0.054, "antipolar_along_c": 0.164}, "mean_stress_in_the_plane_GPa": -0.6}, "gap_eV": {"r²SCAN+rVV10": 4.61, "HSE06": 5.78}}}, "changes": {"from": "HfO2 with Al on 12.5% of the cation sites and compensating vacancies on 3.12% of the O sites, stress-free", "the barrier to uniform reversal across the cation planes, in meV per formula unit": {"r²SCAN+rVV10": 4.3, "HSE06": 1.3, "methods_agree_on_the_sign": "too close to tell among these, but there is no value in r²SCAN, PBEsol and LDA", "note": "In the other case a lower cell wasn't counted."}, "the barrier on the lowest free path found, in meV per formula unit": {"r²SCAN+rVV10": -64.9, "HSE06": -85.6, "methods_agree_on_the_sign": "yes among these, but there is no value in r²SCAN, PBEsol and LDA", "note": "In the other case a lower cell wasn't counted. Its record lists a further doubt on this. The two paths lead to different reversed states, by different routes, which the methods can rank differently."}, "the polarisation that reverses across the cation planes, in μC/cm²": {"r²SCAN+rVV10": 3.8, "note": "In the other case a lower cell wasn't counted."}}, "r²SCAN+rVV10_structure_at_the_top_with_the_layers_changing_roles": {"cell_A": [[10.495, 0.0, 0.0], [0.0, 9.946, 0.0], [0.005, -0.112, 10.079]], "fractional_positions": {"Al": "0.0145 0.9832 0.0324; 0.2218 0.5040 0.2644; 0.5663 0.4738 0.4956; 0.4786 0.7647 0.7728", "Hf": "0.0246 0.0018 0.5077; 0.9800 0.2313 0.2425; 0.9780 0.2581 0.7476; 0.0087 0.4933 0.0141; 0.0121 0.5007 0.5018; 0.9831 0.7400 0.2555; 0.9934 0.7657 0.7754; 0.2397 0.0178 0.2506; 0.2626 0.9859 0.7527; 0.2624 0.2682 0.0331; 0.2610 0.2578 0.5059; 0.2331 0.4889 0.7693; 0.2532 0.7469 0.0044; 0.2547 0.7455 0.4887; 0.4935 0.0080 0.0202; 0.5188 0.9858 0.5150; 0.4938 0.2660 0.2735; 0.4827 0.2509 0.7580; 0.5128 0.5204 0.9895; 0.4830 0.7304 0.2568; 0.7277 0.9995 0.2505; 0.7314 0.9998 0.7674; 0.7489 0.2436 0.9988; 0.7656 0.2291 0.4981; 0.7352 0.5060 0.2442; 0.7417 0.5050 0.7534; 0.7570 0.7551 0.0032; 0.7755 0.7491 0.5190", "O": "0.1329 0.1234 0.1043; 0.1061 0.1430 0.3777; 0.1493 0.1304 0.6539; 0.0909 0.3814 0.1611; 0.1772 0.4070 0.4118; 0.0842 0.3919 0.6552; 0.1370 0.3551 0.9025; 0.1510 0.6221 0.1327; 0.0946 0.6416 0.3846; 0.1922 0.6086 0.6190; 0.1033 0.6266 0.8842; 0.0800 0.8840 0.1600; 0.1757 0.9052 0.4026; 0.1068 0.8726 0.6455; 0.1471 0.9064 0.9035; 0.3905 0.1402 0.1382; 0.3534 0.1276 0.3811; 0.4027 0.1003 0.6396; 0.3291 0.1291 0.8878; 0.3316 0.3838 0.1833; 0.4334 0.3679 0.4360; 0.3308 0.3513 0.6688; 0.3946 0.3777 0.9100; 0.4001 0.6446 0.0943; 0.3291 0.6273 0.3434; 0.3556 0.6342 0.8460; 0.3302 0.8839 0.1359; 0.4181 0.8547 0.4050; 0.3557 0.8274 0.6516; 0.4059 0.8788 0.8902; 0.6406 0.1393 0.1333; 0.6036 0.1238 0.3859; 0.6518 0.1241 0.6331; 0.5899 0.1395 0.8871; 0.5813 0.3970 0.1451; 0.6733 0.3724 0.3906; 0.5829 0.3855 0.6532; 0.6544 0.3959 0.8987; 0.6432 0.6379 0.1185; 0.5841 0.5996 0.3620; 0.6617 0.6035 0.5958; 0.5979 0.6524 0.8557; 0.5699 0.8957 0.1686; 0.6724 0.8818 0.4145; 0.5925 0.8686 0.6708; 0.6603 0.9090 0.9294; 0.8920 0.0968 0.1081; 0.8557 0.1076 0.3635; 0.9057 0.1259 0.6107; 0.8492 0.1366 0.8590; 0.8367 0.3520 0.1472; 0.9232 0.3503 0.3998; 0.8375 0.3646 0.6427; 0.8955 0.3824 0.8909; 0.8908 0.6064 0.1276; 0.8462 0.6121 0.3805; 0.9201 0.6308 0.6325; 0.8487 0.6374 0.8709; 0.8229 0.8425 0.1735; 0.9273 0.8539 0.4171; 0.8484 0.8715 0.6688; 0.9131 0.8780 0.9263"}}, "notes_on_the_results": {"doubts": ["Of two searches for the stress-free polar phase, before any neutral vacancy was added, the less distorted cell was kept, which lay 17% of the way to another phase or variant. The other, at 26%, was 27 meV per formula unit lower in r²SCAN+rVV10.", "In LDA, the reversed state of the route by the tetragonal structure relaxed to a structure nearer to the tetragonal phase. It ended 0.35 Å rms from the pure tetragonal phase, with 5 atoms over 0.7 Å from its sites, and 11% of the way to the antipolar phase.", "In r²SCAN+rVV10 the band by the tetragonal structure doubles back, so its top (27.0 meV per formula unit) isn't counted as this route's barrier, and nor are the other methods'.", "In r²SCAN, the reversed state of the route across the cation planes relaxed to a structure nearer to the monoclinic phase. It ended 0.39 Å rms from the pure monoclinic phase, with 5 atoms over 0.7 Å from its sites, and 47% of the way to the tetragonal phase.", "In PBEsol, the reversed state of the route across the cation planes relaxed to a structure nearer to the monoclinic phase. It ended 0.25 Å rms from the pure monoclinic phase, with 1 atom over 0.7 Å from its sites, and 24% of the way to the Pbcn phase.", "In LDA, the reversed state of the route across the cation planes relaxed to a structure nearer to the monoclinic phase. It ended 0.39 Å rms from the pure monoclinic phase, with 6 atoms over 0.7 Å from its sites, and 49% of the way to the tetragonal phase.", "The structure found as the free path's top lies no higher than an end of its path in r²SCAN (-9.7 meV per formula unit) and PBEsol (-5.9 meV per formula unit), so it's no top there, and isn't given as a barrier.", "On the free path HSE06 has only a point at the r²SCAN+rVV10 top, and is much lower there. Its own top may lie elsewhere on that path and be higher."]}, "run_times": ["tighter r²SCAN+rVV10 relaxations of the phases in our DFT code, 7 runs (94 atoms): 55 to 219 s each on 8 vCPUs (AMD EPYC 9755, Intel Xeon).", "one route's r²SCAN+rVV10 relaxations and elastic bands in our DFT code, with starts and steps from PET-MAD, 5 runs (94 atoms): 1,363 to 2,863 s each on 8 vCPUs (AMD EPYC 9755).", "a search for paths with PET-MAD, and its r²SCAN+rVV10 saddles in our DFT code, 2 runs (94 atoms): 1,322 to 2,153 s each on 16 vCPUs (AMD EPYC 9755, Intel Xeon Platinum 8259CL).", "r²SCAN+rVV10 single points in our DFT code, with a search for lower electronic states and Bader charges (94 atoms): 2,654 s on 8 vCPUs (AMD EPYC 9755).", "the phases, bands and saddle relaxed again in r²SCAN, in our DFT code, with steps from PET-MAD (94 atoms): 4,082 s on 8 vCPUs (AMD EPYC 9755).", "tighter r²SCAN relaxations of the phases in our DFT code (94 atoms): 433 s on 8 vCPUs (AMD EPYC 9755).", "r²SCAN single points in our DFT code, with a search for lower electronic states (94 atoms): 1,249 s on 8 vCPUs (AMD EPYC 9755).", "the phases, bands and saddle relaxed again in PBEsol, in our DFT code, with steps from PET-MAD (94 atoms): 1,590 s on 8 vCPUs (AMD EPYC 9755).", "tighter PBEsol relaxations of the phases in our DFT code (94 atoms): 288 s on 8 vCPUs (AMD EPYC 9755).", "PBEsol single points in our DFT code, with a search for lower electronic states (94 atoms): 295 s on 8 vCPUs (AMD EPYC 9755).", "the phases, bands and saddle relaxed again in LDA, in our DFT code, with steps from PET-MAD (94 atoms): 1,530 s on 8 vCPUs (AMD EPYC 9755).", "tighter LDA relaxations of the phases in our DFT code (94 atoms): 234 s on 8 vCPUs (AMD EPYC 9755).", "LDA single points in our DFT code, with a search for lower electronic states (94 atoms): 201 s on 8 vCPUs (AMD EPYC 9755).", "HSE06 single points in our DFT code, with a search for lower electronic states (94 atoms): 96 s on one H100.", "r²SCAN+rVV10 single points in our DFT code, with a search for lower electronic states and Berry phases (94 atoms): 3,591 s on 8 vCPUs (AMD EPYC 9755).", "r²SCAN single points in our DFT code, with a search for lower electronic states and Berry phases (94 atoms): 2,718 s on 8 vCPUs (AMD EPYC 9755).", "PBEsol single points in our DFT code, with a search for lower electronic states and Berry phases (94 atoms): 662 s on 8 vCPUs (AMD EPYC 9755).", "LDA single points in our DFT code, with a search for lower electronic states and Berry phases (94 atoms): 227 s on 8 vCPUs (AMD EPYC 9755)."]}